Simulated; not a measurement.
{"formula": "K3HS2O8", "space_group": "C2/c", "property": "Bader charges", "method": {"name": "r²SCAN, with Bader's analysis of the density", "program": "our DFT code", "known_error": "In our tests on over 100 crystals, our DFT code's and VASP's mean charges of an element differed by 0.01 e in the median, and by about 0.3 e at most, in perchlorates, where our DFT code's match a calculation with all the electrons."}, "notes": ["Sites are numbered by element in the order of the structure's list, and are given only where an element's atoms differ by 0.05 e or more.", "A Bader charge is not an oxidation state: in a salt it's usually smaller, and in an alloy it also counts how the atoms share the space.", "Our own script averages the atoms' charges, and gives any maximum of the density on a bond between two like atoms of a non-metal or metalloid to those atoms.", "The remaining notes are on the crystal's structure and ground state.", "The gap in r²SCAN is typically 20 to 30% too narrow, by our tests."], "values": {"mean_charges_e": {"K": 0.9, "H": 0.64, "S": 4.05, "O": -1.43}, "charges_of_unlike_sites_e": {"O1": -1.39, "O2": -1.44, "O3": -1.44, "O4": -1.44}, "mean_basin_volumes_Å3": {"K": 19.0, "H": 1.1, "S": 3.5, "O": 16.4}}, "structure": {"cell": {"a": 14.623, "b": 5.679, "c": 9.739, "beta": 103.14}, "sites": [["K", "4e", 0, 0.2488, 0.25], ["K", "8f", 0.1927, 0.2703, 0.6522], ["H", "4a", 0, 0, 0], ["S", "8f", 0.1162, 0.2246, 0.963], ["O", "8f", 0.0094, 0.1816, 0.94], ["O", "8f", 0.1288, 0.4445, 0.8915], ["O", "8f", 0.1531, 0.2389, 0.1165], ["O", "8f", 0.1548, 0.0204, 0.9026]], "relaxed_in": "r²SCAN", "starting_structure": "a measured one, of the deuterated compound, from the Crystallography Open Database"}, "ground_state": {"method": "r²SCAN", "program": "our DFT code", "energy_above_hull_meV_per_atom": 0, "magnetic_order": "none"}, "run_times": {"this_property": ["Our DFT code, r²SCAN single point with Bader charges (28 atoms, 108 k-points): 17 s on 16 vCPUs (AMD EPYC)."]}}